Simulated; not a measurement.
{"formula": "PdTi3Se6", "space_group": "R-3", "property": "electric field gradients and quadrupole couplings", "method": {"name": "r²SCAN", "program": "dft", "known_error": "In our tests on 74 crystals, 83 quadrupole couplings of various elements lay typically 10% from the measured ones, and within 25% four times in five, though small ones can be far off."}, "notes": ["The gradients are for atoms at rest. Vzz is the tensor's principal value of largest size. A coupling is the size of eQVzz/h, for the isotope's tabulated quadrupole moment Q (Stone, IAEA, INDC(NDS)-0833, 2021). A site's number counts its element's sites in the structure's order."], "caution": "Some of these results are doubtful; see the notes after them.", "values": {"sites": {"Pd": {"Vzz_1e21_V_per_m2": null}, "Ti1": {"Vzz_1e21_V_per_m2": -1.32, "asymmetry": 0.0, "Vzz_axis": "along c", "isotope": "49Ti", "quadrupole_coupling_size_MHz": 7.87, "highest_NQR_line_MHz": 1.69}, "Ti2": {"Vzz_1e21_V_per_m2": -1.92, "asymmetry": 0.0, "Vzz_axis": "along c", "isotope": "49Ti", "quadrupole_coupling_size_MHz": 11.5, "highest_NQR_line_MHz": 2.46}, "Se": {"Vzz_1e21_V_per_m2": 10.2, "asymmetry": 0.12}}}, "structure": {"cell": {"a": 6.213, "c": 18.597}, "sites": [["Pd", "3a", 0, 0, 0], ["Ti", "3b", 0, 0, 0.5], ["Ti", "6c", 0, 0, 0.1655], ["Se", "18f", 0.0007, 0.3397, 0.915]], "relaxed_in": "r²SCAN", "starting_structure": "a calculated one from the Open Quantum Materials Database"}, "ground_state": {"method": "r²SCAN", "program": "dft", "energy_above_hull_meV_per_atom": 9, "magnetic_order": "none"}, "notes_on_the_results": {"notes": ["In 10²¹ V/m², Vzz comes out as +1.57 (asymmetry 0.00) at Pd. That isn't given as a value, since it's what is left of large parts that cancel, on which our codes have disagreed.", "At Se, a coarser mesh of k-points may change the gradient by up to a quarter, or by 0.04 × 10²¹ V/m² where it is small."]}, "run_times": {"this_property": ["r²SCAN single point with electric field gradients, 2 runs (10 atoms): 19 s (10×10×10 k-mesh) and 27 s (13×13×13 k-mesh) on 16 vCPUs (AMD EPYC)."]}}